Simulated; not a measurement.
{"formula": "Na2Yb2B2TeO10", "space_group": "P2_1/c", "property": "band gap and magnetic moments under pressure", "method": {"name": "r²SCAN, from cells of slightly less and more volume with the shape and atoms relaxed, at 0 K", "program": "dft", "known_error": "In our tests of r²SCAN on nine mostly stiff crystals without moments, the gap's dE/d ln V was on average 1.0 eV from the measured one and its dE/dP 7 meV per GPa, though a soft crystal's error per GPa can be many times that, and those tests say nothing of a magnet's slopes."}, "notes": ["The slopes leave out spin–orbit coupling, which can change them.", "The remaining notes are on the crystal's structure and ground state.", "r²SCAN binds trivalent Yb too weakly, by about 0.6 eV for each Yb atom beyond its usual error, and divalent YbCl₂ by 0.4, in our tests against measurement. It also puts Yb's filled 4f levels too high, which narrows the gap of a compound of divalent Yb or closes it.", "Beside the open 4f shell of trivalent Ce, Eu or Yb, the gap in r²SCAN usually opens at the 4f levels, and was 4 to 8 times too narrow in our tests on five oxides.", "With spin–orbit coupling a gap in r²SCAN is usually too narrow, so it needn't be nearer the real one than the gap without.", "r²SCAN can choose the wrong magnetic order, or give one to a crystal that really has none."], "caution": "The crystal's structure or ground state is in some doubt; see the notes after the results.", "values": {"gap_slope_with_pressure_meV_per_GPa": 9.2, "gap_slope_with_log_volume_eV": -1.01, "least_direct_gap_slope_with_log_volume_eV": -1.03, "log_moment_slope_with_log_volume": -0.05, "hydrostatic_bulk_modulus_GPa": 110}, "structure": {"cell": {"a": 6.252, "b": 9.85, "c": 6.671, "beta": 103.67}, "sites": [["Na", "4e", 0.4164, 0.1108, 0.8317], ["Yb", "4e", 0.1252, 0.6662, 0.0236], ["B", "4e", 0.3386, 0.1001, 0.372], ["Te", "2a", 0, 0, 0], ["O", "4e", 0.006, 0.1512, 0.8214], ["O", "4e", 0.1628, 0.6166, 0.3637], ["O", "4e", 0.1982, 0.0612, 0.4906], ["O", "4e", 0.2922, 0.0623, 0.1619], ["O", "4e", 0.4777, 0.6725, 0.0527]], "relaxed_in": "r²SCAN", "starting_structure": "a measured one from the Crystallography Open Database"}, "ground_state": {"method": "r²SCAN", "program": "dft", "energy_above_hull_meV_per_atom": 0, "band_gap_eV": 1.03, "band_gap_with_spin_orbit_eV": 0.81, "magnetic_order": "antiferromagnetic"}, "notes_on_the_results": {"notes": ["With 2% less and more volume (steps of 0.02 in ln V), and the shape and atoms relaxed, in the same magnetic order, the pressure changes by +2.27 and −2.12 GPa, which is a bulk modulus of 110 GPa. Each 1% of volume changes a by 0.34%, b by 0.28% and c by 0.32%, and the angles too.", "The r²SCAN gap changes by +17 meV when squeezed and by −23 meV when stretched, so dE/d ln V is −1.01 eV and dE/dP is 9.2 meV per GPa.", "The least direct gap changes by +17 meV when squeezed and by −24 meV when stretched, so its dE/d ln V is −1.03 eV and its dE/dP is 9.4 meV per GPa.", "The integral of the spin density's size, which is 0.12 μB per atom, changes by +0.09% when squeezed and by −0.11% when stretched, so d ln m/d ln V is −0.05.", "The remaining notes are on the crystal's structure and ground state.", "The ground state's band edges weren't searched for again with spin–orbit coupling, so its gap with that may be too wide."]}, "run_times": {"this_property": ["r²SCAN relaxation in a fixed cell, 7 runs (34 atoms, 100 k-points, spin-polarised): from 13 min (3 steps) to 43 min (8 steps) on 16 vCPUs (Intel Xeon), summing to 3.1 h.", "r²SCAN single point with band energies, 3 runs (34 atoms, 100 k-points, bands at 38 k-points, spin-polarised): 1.7 to 2.8 min each on 16 vCPUs (Intel Xeon), summing to 7.2 min.", "Together these used 51 vCPU-hours."]}}